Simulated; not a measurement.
{"property": "adsorption energy", "adsorbate": "BH3", "adsorbate_name": "borane", "adsorbate_formula": "H3B", "surface": "Ru(0001), with a full layer of H in fcc hollows", "series": ["Adsorption of compounds of B on Ru(0001), with a full layer of H in fcc hollows, changing the ligands", "Adsorption of the compounds MH3 on Ru(0001), with a full layer of H in fcc hollows, changing the central atom M", "Adsorption of BH3 on Ru(0001), changing how the surface is ended"], "definition": "The energy of the slab with one adsorbate, less those of the relaxed clean slab and the free adsorbate, so that a negative one means binding. It has no zero-point, thermal or spin–orbit term.", "method": "Plane-wave PAW DFT, with a dipole correction and Gaussian smearing of 0.2 eV, extrapolated to none. r²SCAN+rVV10 relaxed the slabs at a cutoff of 570 eV with a shifted 2×2 mesh, and their energies are single points with a shifted 3×3 mesh. rev-vdW-DF2, vdW-DF2 and RPBE each relaxed the lowest structure and its references again, with no search of its own (so a looser form may be lower in it) and with the slab scaled to its own lattice, at 510 eV (570 for vdW-DF2). The free adsorbate is in a box, at Γ with 0.01 eV of smearing. The DFT code's cutoffs are the middle of a smooth edge, and its single points have its search for lower electronic states. The slab's runs have no spin.", "slab": "The slab was cut from the bulk crystal, with 4 atomic layers. The lowest 2 are held at the bulk's places. Its cell has 64 Ru and 16 H, and one adsorbate on one side, which is 0.99 per nm².", "search": "The learned potential PET-MAD with D3 and another learned potential proposed poses from 208 starts and 48 further moves. DFT took a few steps in 9 trials, and went on to relax 2. The search was for the whole molecule, and didn't look for its reactions, whose products may lie much lower. Starts were put in contact, so a barrier may lie between the gas and a structure here.", "known_errors": "This sort of face wasn't checked against measurements. On others r²SCAN+rVV10 mostly bound small adsorbates too strongly, with mean errors of 23% for atoms, radicals and CO on bare metals, 31% for other molecules there and 41% on bare conducting compounds. Against the RPA on its own structures, on Cu, Ru, Mo and TiN, r²SCAN+rVV10 bound molecules more strongly by 0.42 eV on average (44%, in 38 cases), and atoms and radicals by 0.45 eV (12%, in 17). rev-vdW-DF2 did so by 21% and 13%. In 70 random cases, two searches that were at least as thorough as this one differed by over 0.05 eV in five (by up to 1.2 eV, or about 50%), and in a sixth only one of them found a minimum with the molecule whole. So a lower structure is missed in a few per cent or more. In 25 cases, 1.3 to 2 times the area moved the energy by 0.02 eV on average (1%), and 0.19 at most. On ten metallic faces two more held layers moved CO's and O's energies by 0.06 eV on average (2%), and by 0.13 at most.", "notes": ["The energies count from a single molecule, but its vapour can be largely dimers or larger clusters, from which it would bind less strongly."], "adsorption_energy_eV": {"r²SCAN+rVV10": -1.66, "rev-vdW-DF2": -1.49, "vdW-DF2": -0.61, "RPBE": -1.02}, "agreement": "The 4 functionals agree on the sign. They span 1.05 eV, or 63% of r²SCAN+rVV10's value.", "the_same_from_half_of_B2H6_eV": {"r²SCAN+rVV10": -0.58, "rev-vdW-DF2": -0.47, "vdW-DF2": 0.1, "RPBE": -0.06}, "in_r²SCAN+rVV10": {"geometry": {"about": "A bond here is a distance within 0.4 Å of the sum of two covalent radii, or 0.3 Å with H.", "binding": "2 of its H are each bonded to 1 Ru of the surface; its B is bonded to 1 H and 3 Ru of the surface. Within the slab 2 Ru–H bonds opened.", "bonds_to_the_surface": {"adsorbate H (which had bonds to 1 B) to surface Ru (which had 3 H among its neighbours)": {"ang": [1.71, 1.72], "bond_index_ICOBI": [0.25, 0.25]}, "adsorbate B (which had bonds to 3 H) to surface Ru (which had 3 H among its neighbours)": {"ang": [2.29, 2.29, 2.29], "bond_index_ICOBI": [0.31, 0.31, 0.31]}, "adsorbate B (which had bonds to 3 H) to surface H (which had bonds to 3 Ru)": {"ang": [1.32], "bond_index_ICOBI": [0.57]}}, "height_of_its_lowest_B_over_the_outermost_Ru_ang": 1.78, "its_most_changed_bonds_free_and_adsorbed_ang": {"B–H": [[1.19, 1.322], [1.191, 1.322], [1.19, 1.215]]}, "angles_free_and_adsorbed_deg": {"at its bonded B": [[120.0, 120.0, 120.0], [89.9, 90.1, 120.0]]}, "largest_move_in_the_slab_but_for_H_ang": {"Ru": 0.09}, "shortest_distance_to_its_periodic_images_ang": 8.5}, "parts_of_the_energy_eV": {"straining_the_slab": 0.93, "straining_the_adsorbate": 2.44, "joining_the_two_in_those_shapes": -5.03}, "rVV10's_term_within_the_whole_eV": -0.21, "bader_charges_e": {"net_on_the_adsorbate's_atoms": 0.16, "at_its_closest_bonds_before_and_after": {"adsorbate H (which had bonds to 1 B)": [-0.64, -0.38], "surface Ru (which had 3 H among its neighbours)": [0.21, 0.23], "adsorbate B (which had bonds to 3 H)": [1.93, 1.4], "surface H (which had bonds to 3 Ru)": [-0.25, -0.38]}}, "dipole_of_the_free_adsorbate_debye": 0.0, "work_function_clean_and_covered_eV": [5.08, 4.8], "d_band_centre_of_the_clean_site_from_the_fermi_level_eV": {"Ru": -1.82}, "vibrations": {"about": "Harmonic and unscaled. The slab is fixed but for atoms bonded to the adsorbate (unless 6.5 or more times as heavy as their partner), so some modes are partly the slab's. The zero-point change is with all of it fixed. The adsorbed list has only modes with over 12% of their kinetic energy on the adsorbate, so it may lack the B–H stretching against the surface, in which mostly the slab's lighter atom moves. Modes against the surface are rough, and those under 100 cm⁻¹ aren't listed.", "free_per_cm": [2690, 2689, 2552, 1195, 1195, 1156], "adsorbed_per_cm": [2442, 1734, 1731, 1651, 1649, 1629, 1457, 789, 787, 701, 701, 566, 398, 343, 342], "change_of_zero_point_energy_on_adsorption_eV": 0.11}, "other_relaxed_structures": [{"binding": "Its B is bonded to 3 Ru of the surface; 2 of its H are each bonded to 1 Ru of the surface. Within the slab 4 Ru–H bonds opened.", "closest_bonds": ["adsorbate B (which had bonds to 3 H) to surface Ru (which had 3 H among its neighbours), 2.17 Å", "adsorbate H (which had bonds to 1 B) to surface Ru (which had 3 H among its neighbours), 1.72 Å"], "energy_from_the_same_zero_eV": -1.11}], "structure": {"about": "In Å, from the slab's nearest atom, with z along the outward normal.", "cell_ang": [[10.788, 0.0, 0.0], [-5.394, 9.343, 0.0], [0.0, 0.0, 24.0]], "adsorbate": ["B 0.00 1.32 0.00", "H 0.00 1.32 1.21", "H 1.15 1.98 0.00", "H -1.14 1.98 0.00"], "nearest_atoms_of_the_slab": ["H 0.00 0.00 0.00", "Ru 1.33 2.09 -1.70", "Ru -1.33 2.09 -1.70", "H 2.76 1.32 -0.80", "H 1.37 3.71 -0.80", "H -2.76 1.32 -0.81", "H -1.38 3.71 -0.81", "Ru 0.00 -0.21 -1.70", "H -1.39 -1.06 -0.80", "H 1.38 -1.07 -0.80", "Ru 2.73 -0.25 -1.81", "Ru 0.00 4.48 -1.80", "Ru -2.73 -0.26 -1.80", "H 4.04 3.65 -0.76", "H -4.04 3.66 -0.76", "Ru -2.71 4.46 -1.80", "Ru -4.07 2.10 -1.80", "Ru 2.71 4.46 -1.80", "Ru 4.07 2.10 -1.80"]}}, "as_the_other_functionals_relaxed_it": {"rev-vdW-DF2": {"lattice_longer_by_percent": 0.5, "bond_from_its_H_to_Ru_ang": 1.74}, "vdW-DF2": {"lattice_longer_by_percent": 3.6, "bond_from_its_H_to_Ru_ang": 1.82}, "RPBE": {"lattice_longer_by_percent": 1.4, "bond_from_its_H_to_Ru_ang": 1.73}}, "orbital_levels_from_the_vacuum_eV": {"about": "An empty level within 1.2 eV of the vacuum is left out.", "r²SCAN+rVV10": {"free_adsorbate": {"highest_filled": -8.79, "lowest_empty": -2.52}}}, "runs_below": "They are those on the slab with its adsorbate, and any that ran out of memory. The references' had like inputs, and are left out with their warnings. The first steps were stopped after six on purpose, which the DFT code can call a failure.", "run_times": ["relaxations with a learned potential, and not DFT (84 atoms): 16 s on one shared H100.", "search for poses with the learned potential PET-MAD-S 1.6.0 and D3 (84 atoms): 780 s on 16 vCPUs (Intel Xeon).", "r²SCAN+rVV10 first steps from several poses in the DFT code, 3 runs (84 atoms): 147 to 677 s each on 8 vCPUs (AMD EPYC).", "r²SCAN+rVV10 forces at displaced structures, for vibrations, in the DFT code (84 atoms): 1,823 s on 8 vCPUs (AMD EPYC).", "r²SCAN+rVV10 single point, 2 runs (84 atoms): 657 to 746 s each on 8 vCPUs (AMD EPYC, Intel Xeon).", "rev-vdW-DF2 relaxation (84 atoms): 92 s on 8 vCPUs (AMD EPYC).", "rev-vdW-DF2 single point (84 atoms): 257 s on 8 vCPUs (Intel Xeon).", "vdW-DF2 relaxation (84 atoms): 157 s on 8 vCPUs (AMD EPYC).", "vdW-DF2 single point (84 atoms): 95 s on 8 vCPUs (AMD EPYC).", "RPBE relaxation (84 atoms): 93 s on 8 vCPUs (AMD EPYC).", "RPBE single point (84 atoms): 115 s on 8 vCPUs (AMD EPYC)."]}